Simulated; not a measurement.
{"formula": "W2(PO4)3", "space_group": "P2_1/c", "property": "relaxed structure and formation energy", "method": {"name": "r²SCAN+U (U = 3 eV on W)", "program": "dft", "known_error": "On oxides and halides with a U in our tests, it missed measured formation enthalpies by 0.03 eV per atom and volumes by 1% on average. Its competing phases and elements may have used any of our builds. Put on one zero, their energies agreed within 0.13 meV per atom in nine of ten, but about one magnetic run in fifty ended in another state."}, "notes": ["The values with spin–orbit coupling rest on a further run, with no atom moved and the spins started along c. All the others leave it out.", "The hull is built from a list of measured and predicted phases of these elements, in the same method. Most of those were relaxed by a learned potential and then loosely by DFT, which in a few left the potential's cell as it was.", "The energies of the metals with a U, and of O₂, F₂ and Cl₂, each have a shift that is fitted to measured formation enthalpies.", "A label such as W1 counts that element's sites, in the structure's order.", "The formation energy is relative to W's fitted energy, black P (measured enthalpies usually start from red P or else from white P, which lies higher) and O₂'s fitted energy.", "The formation energy isn't corrected for spin–orbit coupling.", "The gap in r²SCAN+U may be too narrow, but a U on Mo or W can also open a gap in a crystal that is really a metal.", "The magnetic orders were compared without spin–orbit coupling, which is strong on W, and can change which is lowest.", "r²SCAN+U can choose the wrong magnetic order, or give one to a crystal that really has none."], "caution": "Some of these results are doubtful; see the notes after them.", "structure": {"cell": {"a": 8.554, "b": 8.767, "c": 14.642, "beta": 125.19}, "sites": [["W", "4e", 0.1285, 0.0353, 0.3793], ["W", "4e", 0.3681, 0.0379, 0.1202], ["P", "4e", 0.039, 0.7497, 0.507], ["P", "4e", 0.2495, 0.1163, 0.8537], ["P", "4e", 0.4622, 0.6145, 0.8563], ["O", "4e", 0.0218, 0.6896, 0.0989], ["O", "4e", 0.0212, 0.6315, 0.9281], ["O", "4e", 0.0776, 0.0114, 0.7797], ["O", "4e", 0.134, 0.1378, 0.0656], ["O", "4e", 0.2091, 0.2169, 0.3244], ["O", "4e", 0.2212, 0.6564, 0.5596], ["O", "4e", 0.3033, 0.6154, 0.8744], ["O", "4e", 0.3316, 0.085, 0.9757], ["O", "4e", 0.3454, 0.0704, 0.5388], ["O", "4e", 0.4064, 0.0685, 0.8361], ["O", "4e", 0.4136, 0.0028, 0.2653], ["O", "4e", 0.4799, 0.728, 0.3166]], "relaxed_in": "r²SCAN+U (U = 3 eV on W)", "before_relaxation": {"source": "a calculated one from the Alexandria database", "space_group": "P2_1/c", "cell": {"a": 8.746, "b": 8.886, "c": 14.985, "beta": 125.33}, "sites": [["W", "4e", 0.1308, 0.0356, 0.3805], ["W", "4e", 0.3665, 0.0373, 0.1182], ["P", "4e", 0.0372, 0.7492, 0.5048], ["P", "4e", 0.2483, 0.1128, 0.8536], ["P", "4e", 0.4622, 0.612, 0.8552], ["O", "4e", 0.0179, 0.6847, 0.0927], ["O", "4e", 0.0298, 0.6373, 0.9278], ["O", "4e", 0.0826, 0.0069, 0.7778], ["O", "4e", 0.1344, 0.14, 0.0682], ["O", "4e", 0.2066, 0.2213, 0.3261], ["O", "4e", 0.2168, 0.6545, 0.5619], ["O", "4e", 0.2989, 0.6107, 0.867], ["O", "4e", 0.3218, 0.0785, 0.9725], ["O", "4e", 0.3527, 0.0661, 0.5388], ["O", "4e", 0.4093, 0.0704, 0.8408], ["O", "4e", 0.422, 0.0019, 0.2656], ["O", "4e", 0.4822, 0.7286, 0.3206]]}}, "values": {"formation_energy_eV_per_atom": -2.33, "energy_above_hull_meV_per_atom": 2, "band_gap_eV": 1.57, "gap_is_direct": false, "least_direct_gap_eV": 1.59, "density_g_per_cm3": 4.83, "volume_Å3_per_atom": 13.2, "magnetic_order": "antiferromagnetic", "kind_of_order_is_decided_in_this_method": true, "net_moment_μB_per_formula_unit": 0.0, "band_gap_with_spin_orbit_eV": 1.52, "dimensions_of_bonding": 3, "is_polar": false, "nearest_neighbours_Å": {"P–O": 1.5, "W–O": 1.89}, "neighbours": {"W1": "6 O at 1.99 to 2.07 Å [WO₆ octahedron, angles 86 to 96°]", "W2": "6 O at 1.89 to 2.00 Å [WO₆ octahedron]", "P1, P2 and P3": "4 O at 1.50 to 1.57 Å", "O1, O2, O3, O4, O5, O6, O7, O8, O9, O10, O11 and O12": "1 P at 1.50 to 1.57 Å and 1 W at 1.89 to 2.07 Å (P–O–W 135 to 165°)"}, "lowest_mixture_of_other_formulas": [{"formula": "WP2O7", "space_group": "P2_1", "share_of_atoms": 0.588, "formation_energy_eV_per_atom": -2.334, "structure_is_from": "the Materials Project"}, {"formula": "WO(PO4)", "space_group": "P2_12_12_1", "share_of_atoms": 0.412, "formation_energy_eV_per_atom": -2.329, "structure_is_from": "the Materials Project"}], "energy_above_that_mixture_meV_per_atom": 2}, "notes_on_the_results": {"notes": ["DFT reaches this structure both by itself and after a learned potential has taken the relaxation's first steps. No distortion of lower symmetry was looked for, except any that an order of spins or orbitals brings, so the crystal may be unstable against one.", "The lowest orders that were compared lie within 1 meV per magnetic atom of each other, so in this method the crystal would order only below about 10 K, if at all, unless other pairs of spins couple more strongly.", "Through its 6 O, each W shares corners with 6 P. Through its 4 O, each P shares corners with 4 W.", "Another structure of this formula, one from the Materials Project in space group R-3, lies 3 meV per atom above the crystal, which counts as a tie, and its volume is about 5% larger.", "Occupations of the d shells' natural orbitals, out of 1 for each spin, with U = 3 eV on W: W1, majority 0.98, 0.97, 0.31, 0.28, 0.22 and minority 0.29, 0.27, 0.18, 0.13, 0.12; W2, majority 0.97, 0.36, 0.33, 0.29, 0.28 and minority 0.34, 0.32, 0.26, 0.25, 0.19.", "The electrons with a U may settle in several states, and this is the lowest that a search found in this cell.", "The band gap is indirect, from the zone-boundary point k = (0.5, 0, 0) to the zone-boundary point k = (0.5, 0, −0.5). At their nearest, the two edges' k-points lie 0.26 Å⁻¹ apart. The least direct gap lies at the zone-boundary point k = (0.5, 0, −0.5). Here k is in the reciprocal axes of the conventional cell."]}, "run_times": {"relaxation_and_ground_state": ["The learned potential PET-MAD, first guess at the structure, which DFT may not use (68 atoms): 27 s on 4 vCPUs (AMD EPYC).", "r²SCAN+U single point, 65 runs: from 14 s (68 atoms, 8 k-points, spin-polarised, light settings) to 6.5 min (68 atoms, 54 k-points, spin-polarised) on 16 vCPUs, summing to 54 min.", "r²SCAN+U search for the lowest filling of the orbitals, 3 runs (68 atoms, 4 k-points, spin-polarised, light settings): 78 s to 26 min each on 16 vCPUs, summing to 42 min.", "r²SCAN+U relaxation, 2 runs (68 atoms, spin-polarised): 68 s (8 k-points, 11 steps) and 2.8 min (24 k-points, 19 steps) on 16 vCPUs.", "r²SCAN+U single point with band energies, 3 runs (68 atoms, spin-polarised): from 79 s (8 k-points, bands at 13 k-points) to 4.3 min (54 k-points, bands at 31 k-points) on 16 vCPUs, summing to 8.8 min.", "r²SCAN+U+SOC single point with band energies (68 atoms, 8 k-points, bands at 13 k-points): 4.2 min on 16 vCPUs (Intel Xeon).", "Together these used 30 vCPU-hours."]}}